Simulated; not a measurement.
{"formula": "Am2Nb2O7", "space_group": "Cmc2_1", "property": "relaxed structure and formation energy", "method": {"name": "r²SCAN", "program": "dft", "known_error": "On compounds of Pa to Cm in our tests, with or without rVV10, it missed over 50 measured formation enthalpies by 0.07 to 0.08 eV per atom and 147 volumes by 2.2% on average."}, "notes": ["DFT took every step of the relaxation. No distortion of lower symmetry was looked for, except any that an order of spins or orbitals brings, so the crystal may be unstable against one.", "The values with spin–orbit coupling rest on a further run, with no atom moved and the spins started along c. All the others leave it out. With Pa to Cm we haven't tested the coupling's effect on the formation energy against measurement, and it can differ much between functionals and between programs.", "The hull is built from a list of measured and predicted phases of these elements, in the same method. Most of those were relaxed by a learned potential and then loosely by DFT, which in a few left the potential's cell as it was.", "In our tests the cohesive energies of 22 transition metals missed by 0.4 eV per atom on average, and a compound carries its elements' errors in proportion.", "In our tests the cohesive energies of Th to Cm missed by up to 1 eV per atom.", "The density takes Am's mass number as 243.", "The states at the Fermi level are averaged over about 0.1 eV.", "A label such as Am1 counts that element's sites, in the structure's order.", "The formation energy is relative to distorted double hcp Am (antiferromagnetic in r²SCAN, unlike the real metal), bcc Nb and O₂ molecules.", "Nearly all the compounds of Am from which the hull is built are copies of like elements' compounds, so a missing competing phase is likelier than usual.", "A partly filled 5f shell has several states in r²SCAN, and a calculation can end in one that is up to 0.1 eV per atom above the lowest, with another gap and another ranking of the magnetic orders. In our tests against measurement, r²SCAN bound trivalent americium too weakly, by about 0.8 eV for each Am atom, and tetravalent by 0.4. So it can make americium divalent where it really isn't.", "The moments on americium are the spins alone, without the orbital moment. In trivalent americium, the usual kind, the orbital moment cancels the spin, so americium may really have no moment.", "Americium has no stable isotope, so this crystal is radioactive.", "r²SCAN puts the filled 5f levels of americium too high and the empty ones too low, which can close a gap.", "Without a U, r²SCAN can turn an insulating oxide or halide with moments into a metal.", "r²SCAN can give a metal moments that are too large, or that the real one lacks, and can choose the wrong order."], "caution": "Some of these results are doubtful; see the notes after them.", "values": {"formation_energy_eV_per_atom": -3.078, "energy_above_hull_meV_per_atom": 8, "cohesive_energy_eV_per_atom": 6.47, "band_gap_eV": 0.0, "states_at_fermi_level_per_eV_per_atom": 0.52, "unenhanced_sommerfeld_coefficient_mJ_per_K2_per_mol_of_atoms": 1.23, "density_g_per_cm3": 8.65, "volume_Å3_per_atom": 13.68, "magnetic_order": "antiferromagnetic", "kind_of_order_is_decided_in_this_method": false, "net_moment_μB_per_formula_unit": 0.0, "formation_energy_with_spin_orbit_eV_per_atom": -3.069, "band_gap_with_spin_orbit_eV": 0.0, "states_at_fermi_level_with_spin_orbit_per_eV_per_atom": 0.66, "dimensions_of_bonding": 3, "is_polar": true, "nearest_neighbours_Å": {"Nb–O": 1.92, "Am–O": 2.39}, "neighbours": {"Am1": "10 O at 2.57 to 3.01 Å [2 more O at 3.32 Å]", "Am2": "7 O (6 at 2.39 to 2.54 and 1 at 2.98 Å) [1 more O at 3.40 Å]", "Nb1 and Nb2": "6 O at 1.92 to 2.08 Å [NbO₆ octahedron, angles 81 to 97°]", "O1": "2 Nb at 2.01 Å (174° apart) and 3 Am (1 at 2.62, 1 at 2.95 and 1 at 3.01 Å)", "O2": "2 Nb at 2.01 Å (173° apart) and 2 Am at 2.57 and 2.98 Å", "O3 and O4": "1 Nb at 1.92 to 1.96 Å and 3 Am at 2.39 to 2.54 Å", "O5, O6 and O7": "2 Nb at 1.96 to 2.08 Å (158 to 173° apart) and 2 Am at 2.60 to 2.72 Å"}, "shortest_distances_of_other_pairs_Å": {"Am–Nb": 3.31, "Nb–Nb": 3.94, "Am–Am": 3.97}, "lowest_mixture_of_other_formulas": [{"formula": "AmNbO4", "space_group": "C2/c", "share_of_atoms": 0.545, "formation_energy_eV_per_atom": -3.183, "structure_is_by_analogy": true}, {"formula": "AmNb2O4", "space_group": "Pbcm", "share_of_atoms": 0.255, "formation_energy_eV_per_atom": -2.769, "structure_is_by_analogy": true}, {"formula": "Am3NbO7", "space_group": "Cmcm", "share_of_atoms": 0.2, "formation_energy_eV_per_atom": -3.226, "structure_is_by_analogy": true}], "energy_above_that_mixture_meV_per_atom": 8}, "structure": {"cell": {"a": 4.016, "b": 26.756, "c": 5.601}, "sites": [["Am", "4a", 0, 0.0602, 0], ["Am", "4a", 0, 0.2131, 0.4286], ["Nb", "4a", 0, 0.3401, 0.4559], ["Nb", "4a", 0, 0.4466, 0.9693], ["O", "4a", 0, 0.0497, 0.4653], ["O", "4a", 0, 0.1561, 0.9705], ["O", "4a", 0, 0.2847, 0.6837], ["O", "4a", 0, 0.2942, 0.1925], ["O", "4a", 0, 0.3916, 0.7339], ["O", "4a", 0, 0.4046, 0.2565], ["O", "4a", 0, 0.4909, 0.6636]], "relaxed_in": "r²SCAN", "before_relaxation": {"source": "a guess, made by putting other elements into another crystal's structure, with its cell estimated from like compounds, by learned potentials and a fit to DFT's volumes", "space_group": "Cmc2_1", "cell": {"a": 4.016, "b": 26.831, "c": 5.649}, "sites": [["Am", "4a", 0, 0.0566, 0], ["Am", "4a", 0, 0.2128, 0.4279], ["Nb", "4a", 0, 0.3397, 0.4633], ["Nb", "4a", 0, 0.4456, 0.978], ["O", "4a", 0, 0.0471, 0.4795], ["O", "4a", 0, 0.1529, 0.9848], ["O", "4a", 0, 0.2842, 0.6844], ["O", "4a", 0, 0.2967, 0.1961], ["O", "4a", 0, 0.3901, 0.7604], ["O", "4a", 0, 0.4075, 0.2815], ["O", "4a", 0, 0.49, 0.6781]]}}, "notes_on_the_results": {"notes": ["Through its 10 O, Am1 shares faces with 2 Am and 4 Nb, edges with 2 Am and 4 Nb, and corners with 3 Am. Through its 7 O, Am2 shares edges with 6 Am and 3 Nb, and corners with 1 Am and 2 Nb. Through its 6 O, Nb1 shares faces with 2 Am, edges with 3 Am, and corners with 2 Am and 4 Nb (Nb–O–Nb 158 to 173°). Through its 6 O, Nb2 shares faces with 2 Am, edges with 4 Am, and corners with 6 Nb (Nb–O–Nb 158 to 174°).", "Another structure of this formula, one built by analogy with a form of Eu₂Ta₂O₇, in space group Cmcm, lies 5 meV per atom above the crystal, which counts as a tie, and has nearly the same volume.", "The relaxed crystal is itself among the listed phases, one built by analogy with a form of Sr₂Nb₂O₇.", "The magnetic order is undecided, since the lowest states are too close to rank with confidence."]}, "run_times": {"relaxation_and_ground_state": ["r²SCAN single point (22 atoms, 40 k-points, spin-polarised): 5.4 min on 4 vCPUs (Intel Xeon).", "r²SCAN single point, 18 runs (spin-polarised): from 29 s (22 atoms, 80 k-points, light settings) to 12 min (22 atoms, 405 k-points) on 16 vCPUs, summing to 37 min.", "r²SCAN relaxation (22 atoms, 189 k-points, spin-polarised, 9 steps): 12 min on 16 vCPUs (Intel Xeon).", "r²SCAN single point with band energies (22 atoms, 405 k-points, bands at 214 k-points, spin-polarised): 7.7 min on 16 vCPUs (Intel Xeon).", "r²SCAN single point with density of states (22 atoms, 100 k-points, 800-point k-mesh for the density of states, spin-polarised): 5.0 min on 16 vCPUs (Intel Xeon).", "r²SCAN+SOC single point with density of states (22 atoms, 100 k-points, 800-point k-mesh for the density of states): 68 min on 16 vCPUs (Intel Xeon).", "Together these used 35 vCPU-hours."]}}